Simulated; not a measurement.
{"step": "As–H + HCl → As–Cl + H₂", "site": "a dangling bond on As, backed by one Al, one Ga and one In", "place": "1.0 Å into the In₀.₅Ga₀.₅As from interface 2, the lower As-terminated (001) face of In₀.₅Ga₀.₅As under Al₂O₃", "stack": "Al₂O₃ on As-terminated In₀.₅Ga₀.₅As(001)", "series": ["a molecule that takes the H off one passivated site (at H107, a dangling bond on As, backed by one Al, one Ga and one In) in a stack of Al₂O₃ on As-terminated In₀.₅Ga₀.₅As(001), by the molecule", "the step X–H + HCl → X–Cl + H₂ (X is the site's own atom), at the dangling bonds in a stack of Al₂O₃ on As-terminated In₀.₅Ga₀.₅As(001)"], "model": "The clean cell has 247 atoms and is 11.8 × 11.7 Å in the plane. It repeats 20 Å of In₀.₅Ga₀.₅As and 12 Å of amorphous Al₂O₃, with no vacuum. The cell is a periodic stack of 20 Å of In₀.₅Ga₀.₅As(001), at its own r²SCAN lattice in the plane, and 12 Å of amorphous Al₂O₃, of about 3.2 g/cm³. The alloy is ordered, with In and Ga in alternate planes that are normal to the interface. The channel's two faces have 13 As–Al and 4 As–H bonds, and 4 As–As between their own atoms. The film has just enough oxygen to close every shell. The learned potentials NEP89 and PET-MAD melted the film and cooled it over about 110 ps, with restraints that kept the faces' chosen bonds, the layers and a small dipole, and kept it from crystallising. It was chosen from several such quenches for a clean gap and a weak field in the channel, in r²SCAN. r²SCAN made and undid 12 defects in it, to let it settle, and relaxed its atoms and its period. A real interface has many local structures, and this is only one model. Its faces' As was allowed to bond to the film's metal but not to O, which sets a large dipole. Seven As atoms there are threefold. In HSE06 the film's bands, and probably its defects' levels with them, lie 1.7 eV lower against the channel than on a cation-terminated (001) face, and the barrier for electrons is 1.1 eV in place of 2.8. Measured barriers are nearer the latter.", "method": "Plane-wave PAW DFT in our DFT code, with waves that fade out about a cutoff of 510 eV and end at 561, the one k-point (¼, ¼, ¼) and 0.01 eV of Gaussian smearing. A model of springs sketched routes for this step, with its possible partners and the sides from which they meet. PET-MAD and another learned potential followed those, and proposed 3 routes. The meta-GGA r²SCAN took a single point at each one's top, and relaxed the ends of the lowest 2, with all atoms free in a fixed lattice. It ran a climbing-image nudged elastic band of five inner images on 2 of them, and the one with about the lowest top is given, with a preference for the named bonds and for low ends. The screened hybrid HSE06 then relaxed that route's ends and band again. The values in the double range-separated hybrid HISS are single points on HSE06's structures. The values in r²SCAN+rVV10 and the GGA RPBE are single points on r²SCAN's structures. The periodic images of each stage's fitted dipole are removed by this study's own model of layered dielectrics. Every functional's start, top and end were solved with a search for lower electronic states. This is one step at one site of one model, and another mechanism can be lower. The energies have no vibrations, tunnelling or temperature.", "known_errors": "Against 10 measured activation energies of H₂'s reaction with dangling bonds and of the H's loss, with zero-point terms, HSE06 was 0.35 eV off on average (16% of their size). That missed our marks, but beat predicting no change between like cases. The others' mean misses were: HISS 0.36 eV (17%), r²SCAN 0.39 eV (18%). At the Si and Ge of a channel, its barriers counted from H₂ in the gas were on average 0.33 eV too low (21%), and its energies to free an H atom 0.48 eV too high (18%). Some of the measured barriers count from H₂ dissolved in the oxide, which could move that first error by 0.1 eV (6%) either way. Those are all in Si, SiGe, SiC or SiO₂, and no other material's, passivant's or step's energy was checked. In 162 cases drawn at random, a wider search from another seed found a top over 0.1 eV lower in r²SCAN for 11, by up to 1.05 eV (65% of its barrier). In 124 cases, VASP's r²SCAN barrier on the same structures differed by 0.01 eV on average (0.9%). A site alone was relaxed once from the clean stack's structure, with no search for lower forms. ", "notes": ["In HSE06 and r²SCAN the program warned that an end may lie above its minimum, which would make the barrier from it too low.", "In HSE06 the path from the start has to climb at least 1.30 eV out of a well past the top, which is more than its barrier. So no rate is given that way.", "In HSE06 the path passes a well of at least 1.30 eV, so it is more than one step, and only one of its tops was climbed.", "In HSE06 the path dips at least 1.30 eV under its end on that side of the top, so the barrier from that dip is higher.", "In r²SCAN the path from the start has to climb at least 1.15 eV out of a well past the top, which is more than its barrier. So no rate is given that way.", "In r²SCAN the path passes a well of at least 1.15 eV, so it is more than one step, and only one of its tops was climbed.", "In r²SCAN the path dips at least 1.15 eV under its end on that side of the top, so the barrier from that dip is higher."], "conventions": "The reaction energy is the end's less the start's. Each is this route's own local minimum, with the reactants or the products side by side, and their lowest form can lie well under it. Atoms keep their numbers in the clean stack, but for added ones and the site's own H, which follow those, and z runs across the layers. Each near atom is given in one periodic image, so a bond may cross the cell's edge. An IAO charge is an atom's charge in our DFT code's intrinsic atomic orbitals.", "bonds_in_HSE06": {"broken": ["As2–H248", "Cl249–H250"], "formed": ["As2–Cl249", "H248–H250"]}, "barrier_eV": {"HSE06": 0.14, "HISS": 0.11, "r²SCAN": 0.11, "r²SCAN+rVV10": 0.1, "RPBE": 0.19}, "reverse_barrier_eV": {"HSE06": 0.74, "HISS": 0.73, "r²SCAN": 0.78, "r²SCAN+rVV10": 0.78, "RPBE": 0.94}, "reaction_energy_eV": {"HSE06": -0.61, "HISS": -0.63, "r²SCAN": -0.68, "r²SCAN+rVV10": -0.68, "RPBE": -0.75}, "eV over the neutral passivated site alone and HCl in the gas": {"start": {"HSE06": 1.56, "HISS": 1.53, "r²SCAN": 1.36, "r²SCAN+rVV10": 1.04, "RPBE": 2.21}, "top": {"HSE06": 1.7, "HISS": 1.63, "r²SCAN": 1.46, "r²SCAN+rVV10": 1.14, "RPBE": 2.4}, "end": {"HSE06": 0.95, "HISS": 0.9, "r²SCAN": 0.68, "r²SCAN+rVV10": 0.36, "RPBE": 1.46}}, "eV over the neutral passivated site alone and H₂ in the gas": {"start": {"HSE06": 1.13, "HISS": 1.1, "r²SCAN": 1.15, "r²SCAN+rVV10": 1.05, "RPBE": 1.59}, "top": {"HSE06": 1.26, "HISS": 1.2, "r²SCAN": 1.25, "r²SCAN+rVV10": 1.15, "RPBE": 1.78}, "end": {"HSE06": 0.52, "HISS": 0.47, "r²SCAN": 0.47, "r²SCAN+rVV10": 0.37, "RPBE": 0.84}}, "reaction_energy_between_the_separated_parts_eV": {"HSE06": 0.43, "HISS": 0.43, "r²SCAN": 0.21, "r²SCAN+rVV10": -0.01, "RPBE": 0.62}, "agreement_of_the_functionals": {"spread_of_the_barrier": "0.09 eV, or 64% of HSE06's barrier", "all_give_the_reaction_energy_one_sign": true}, "paths": {"HSE06": {"distance_along_it_angstrom": [0.0, 0.8, 3.65, 5.88, 9.57, 10.7, 13.25], "uncorrected_energy_eV": [0.0, 0.14, -1.91, -1.47, -1.81, -1.78, -0.61], "lengths_angstrom": {"As2–H248": [1.55, 1.56, 3.32, 3.18, 4.38, 3.72, 3.07], "As2–Cl249": [3.59, 3.59, 3.75, 3.27, 3.12, 3.09, 2.26], "H248–H250": [1.46, 1.41, 0.75, 0.77, 0.74, 0.74, 0.75], "Cl249–H250": [1.33, 1.33, 2.68, 2.3, 2.32, 2.97, 2.93]}}, "r²SCAN": {"distance_along_it_angstrom": [0.0, 0.84, 2.88, 4.79, 7.23, 8.14, 10.08], "uncorrected_energy_eV": [0.0, 0.11, -1.75, -1.83, -1.55, -1.56, -0.68], "lengths_angstrom": {"As2–H248": [1.55, 1.57, 2.94, 3.29, 3.37, 3.58, 3.14], "As2–Cl249": [3.59, 3.58, 3.95, 3.67, 3.2, 3.12, 2.29], "H248–H250": [1.39, 1.3, 0.75, 0.75, 0.75, 0.75, 0.75], "Cl249–H250": [1.34, 1.36, 2.47, 3.03, 2.36, 2.31, 2.89]}}}, "hydrogen's_vibrations_in_r²SCAN": {"moving_atoms_with_all_others_held": ["H248", "H250"], "harmonic_modes_per_cm": {"start": [461, 498, 670, 734, 1864, 2157], "top": [514, 556, 721, 802, 1610, 2032], "end": [280, 386, 446, 498, 622, 4109]}, "note": "The top's unstable mode needs atoms that are held here, so it isn't among these, and the top's zero-point term keeps a mode too many.", "zero_point_energy_to_add_eV": {"barrier": {"H": -0.009, "D": -0.007}, "reverse_barrier": {"H": -0.007, "D": -0.005}, "reaction_energy": {"H": -0.003, "D": -0.002}}}, "electrons_in_HSE06": {"gap of In₀.₅Ga₀.₅As, eV": 0.52, "start": {"iao_charges": {"H248": -0.02, "Cl249": 0.02, "H250": 0.2, "As2": -0.13}}, "top": {"iao_charges": {"H248": -0.04, "Cl249": 0.01, "H250": 0.2, "As2": -0.11}}, "end": {"iao_charges": {"H248": 0.03, "Cl249": -0.2, "H250": -0.02, "As2": 0.07}}}, "ends_in_HSE06": {"start": [{"atom": "H248", "bonds_angstrom": {"As2": 1.545}}, {"atom": "Cl249", "bonds_angstrom": {"H250": 1.325}}, {"atom": "H250", "bonds_angstrom": {"Cl249": 1.325}}, {"atom": "As2", "bonds_angstrom": {"H248": 1.545, "Ga12": 2.522, "Al188": 2.646, "In13": 2.932}, "bond_angles_degrees": [81.4, 86.1, 91.9, 101.4, 122.8, 134.4]}], "end": [{"atom": "H248", "bonds_angstrom": {"H250": 0.753}}, {"atom": "Cl249", "bonds_angstrom": {"As2": 2.262}}, {"atom": "H250", "bonds_angstrom": {"H248": 0.753}}, {"atom": "As2", "bonds_angstrom": {"Cl249": 2.262, "Ga12": 2.566, "Al188": 2.65, "In13": 2.805}, "bond_angles_degrees": [80.1, 86.3, 93.9, 103.9, 121.0, 133.6]}]}, "near_atoms_in_HSE06_angstrom": {"start": {"H250": [0.05, -0.03, 0.02], "Cl249": [1.31, -0.31, -0.3], "H248": [-1.29, 0.53, 0.22], "As2": [-2.24, -0.69, 0.1], "O175": [-0.54, -0.71, -2.3], "Al115": [-0.25, -2.41, -1.63], "In13": [-0.46, -2.37, 1.72], "Al142": [0.94, 0.05, -2.95], "As7": [2.0, 2.58, 0.25], "Al188": [-2.25, 0.09, -2.43], "As21": [1.19, -0.8, 3.1], "O176": [0.76, 1.79, -2.83], "Ga16": [2.88, 0.79, 1.9], "In15": [-0.4, 3.48, 1.47], "As5": [1.59, -3.41, 0.23], "O227": [2.7, 0.18, -2.7], "O112": [1.06, -2.71, -2.83], "Al111": [2.66, 2.08, -2.24], "O163": [-2.0, 1.73, -3.11], "Ga12": [-3.62, 0.44, 1.88], "As20": [-2.02, 1.93, 3.09], "As6": [4.48, -0.34, 0.39], "O231": [-4.15, 0.5, -2.64], "As4": [-2.76, 4.1, 0.57], "O160": [-1.1, 4.36, -2.57], "Al218": [-2.74, 4.48, -1.76], "As3": [-5.51, 1.3, 0.44], "Al240": [-3.67, 2.2, -3.89], "O131": [-4.03, 3.65, -2.68], "Al118": [5.95, 0.91, -1.96]}, "top, those over 0.1 Å from the start": {}, "end, those over 0.1 Å from the start": {"H250": [-3.19, 1.59, -0.81], "Cl249": [-0.56, 0.81, 0.23], "H248": [-2.91, 2.19, -0.46], "O175": [-0.4, -0.75, -2.2], "Al115": [-0.12, -2.47, -1.66], "As7": [1.9, 2.6, 0.2], "As21": [1.1, -0.81, 3.05], "Ga16": [2.72, 0.75, 1.8], "In15": [-0.47, 3.55, 1.52], "As5": [1.66, -3.17, 0.14], "O227": [2.67, 0.1, -2.56], "O112": [1.11, -2.8, -2.93], "As20": [-2.12, 1.99, 3.1], "As6": [4.33, -0.4, 0.34], "As4": [-2.75, 4.31, 0.61], "As3": [-5.64, 1.22, 0.43]}}, "other_routes_in_r²SCAN": ["Its top lies 0.08 eV under the given one's, and in it As1–As2 also forms and As2–Cl249 doesn't change as named."], "run_times": ["r²SCAN relaxation in our DFT code (247 atoms): 162 s on 16 vCPUs (AMD EPYC).", "r²SCAN single point with a search for lower states in our DFT code, 4 runs (247 to 249 atoms): 108 to 226 s each on 32 vCPUs (AMD EPYC, Intel Xeon).", "sketches of the reaction's routes from a model of springs: 5 s on 2 vCPUs (AMD EPYC).", "searches for saddles and their ends with a learned potential, and not DFT (249 atoms): 122 s on one shared H100.", "r²SCAN single point in our DFT code, 3 runs (249 atoms): 100 to 142 s each on 16 vCPUs (Intel Xeon).", "r²SCAN relaxation of a reaction's end in our DFT code, 10 runs (247 to 249 atoms): 201 to 1,116 s each on 16 vCPUs (AMD EPYC, AMD EPYC 9755, Intel Xeon).", "search of the reaction's routes with the learned potential PET-MAD (249 atoms): 1,437 s on 16 vCPUs (AMD EPYC).", "r²SCAN elastic band in our DFT code, 2 runs (249 atoms): 407 to 952 s each on 32 vCPUs (AMD EPYC).", "r²SCAN single point with a search for lower states in our DFT code, 2 runs (247 to 249 atoms): 15 to 20 s each on one H100.", "HSE06 relaxation in our DFT code (247 atoms): 280 s on 32 vCPUs (AMD EPYC).", "HSE06 single point with a search for lower states in our DFT code (247 atoms): 54 s on one H200.", "HSE06 relaxation of a reaction's end in our DFT code, 3 runs (247 to 249 atoms): 22 to 29 s each on one H100.", "HSE06 elastic band in our DFT code (249 atoms): 230 s on one H100.", "HSE06 single point with a search for lower states in our DFT code, 5 runs (247 to 249 atoms): 54 to 77 s each on one H100.", "HISS single point with a search for lower states in our DFT code, 5 runs (247 to 249 atoms): 70 to 97 s each on one H100.", "HISS single point with a search for lower states in our DFT code (247 atoms): 81 s on one H200.", "RPBE single point with a search for lower states in our DFT code, 4 runs (247 to 249 atoms): 78 to 440 s each on 32 vCPUs (AMD EPYC, Intel Xeon).", "RPBE single point with a search for lower states in our DFT code, 2 runs (247 to 249 atoms): 13 to 18 s each on one H100.", "r²SCAN+rVV10 single point with a search for lower states in our DFT code, 4 runs (247 to 249 atoms): 88 to 190 s each on 32 vCPUs (AMD EPYC).", "r²SCAN+rVV10 single point with a search for lower states in our DFT code, 2 runs (247 to 249 atoms): 15 to 25 s each on one H100.", "r²SCAN displacements of hydrogen in our DFT code, 3 runs (249 atoms): 997 to 1,402 s each on 16 vCPUs (Intel Xeon)."]}